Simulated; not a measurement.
{"series": "Hf(CH3)2(Cp)* (Cp is cyclopentadienyl, C5H5), on the clean faces of conductors", "what_changes": "the face", "about": "These values are gathered from the members' own records, and the series may have further members that aren't given here. A pair of members is compared in the methods that have both. The methods disagree on it if two put it in opposite orders, each by more than any stated margin, and it's otherwise too close to tell if one is within that margin. Signs are counted likewise. A percentage is null where the mean size is within the margin. Agreement between methods doesn't show that they're right.", "quantities": [{"quantity": "the energy of Hf(solid) + 7 CH4(g) → Hf(CH3)2(Cp)* + 8.5 H2(g), in eV", "methods_and_checks": ["Plane-wave PAW DFT. rev-vdW-DF2 made the structures and vibrations, from starts that learned potentials proposed, and r²SCAN+rVV10, optB88-vdW and RPBE are single points on those structures. optB88-vdW is close kin to rev-vdW-DF2, so their agreement shows little, and RPBE has no dispersion, so it binds large fragments too weakly. A star marks what is adsorbed. Each fragment is alone in its cell on a clean face, where a film that grows is crowded and rough. Energies are electronic, with no zero-point energy unless they say so. Against 9 binding energies of H, O and small molecules on Ru, Rh and Ir, derived from measurements, the mean absolute error was 0.33 eV (29% of the mean size) in rev-vdW-DF2, 0.49 (43%) in r²SCAN+rVV10, 0.33 (29%) in optB88-vdW and 0.29 (25%) in RPBE. In rev-vdW-DF2, all of them were too strong. RPBE's error is mostly that of NH₃ and two alkanes, which it binds too weakly or not at all. In rev-vdW-DF2, 7 differences between them of over 0.2 eV (0.61 on average) were 25% off, and 100% had the right sign. So rev-vdW-DF2 missed our pass mark (0.2 eV and 25%, with differences under 50% off and 85% right in sign). Trends between faces are barely tested. No measured case had a halogen, a precursor or a large ligand, or was on Mo or a compound. In all 26 whole reactions that were checked against tabulated enthalpies (of metal halides, carbonyls and RuO₄), all four methods put the way from the gaseous precursor to the film too far uphill, by a mean 1.6 to 1.9 eV a molecule (47% to 57% of the mean size). Their spread doesn't show this error, and how it's shared among the steps is unknown."], "members": [{"member": "HfN(100)", "rev-vdW-DF2": 4.1, "r²SCAN+rVV10": 4.37, "optB88-vdW": 3.88, "RPBE": 6.53}, {"member": "HfSi(210)", "rev-vdW-DF2": 4.02, "r²SCAN+rVV10": 4.5, "optB88-vdW": 3.95, "RPBE": 6.35}], "agreement": {"margin": 0.05, "all methods but RPBE": {"on_each_member's_sign": {"agree": 2, "disagree": 0}, "on_each_pair's_order": {"agree": 0, "disagree": 1}}, "all methods": {"on_each_member's_sign": {"agree": 2, "disagree": 0}, "on_each_pair's_order": {"agree": 0, "disagree": 1}}, "r²SCAN+rVV10 against rev-vdW-DF2": {"on_each_member's_sign": {"agree": 2, "disagree": 0}, "on_each_pair's_order": {"agree": 0, "disagree": 1}, "mean_difference": 0.375, "mean_absolute_difference_as_percent_of_the_mean_size": 9.2, "mean_absolute_difference_in_changes_between_members_as_percent_of_their_mean_size": 262.5}, "optB88-vdW against rev-vdW-DF2": {"on_each_member's_sign": {"agree": 2, "disagree": 0}, "on_each_pair's_order": {"agree": 0, "disagree": 1}, "mean_difference": -0.145, "mean_absolute_difference_as_percent_of_the_mean_size": 3.6, "mean_absolute_difference_in_changes_between_members_as_percent_of_their_mean_size": 187.5}, "RPBE against rev-vdW-DF2": {"on_each_member's_sign": {"agree": 2, "disagree": 0}, "on_each_pair's_order": {"agree": 1, "disagree": 0}, "mean_difference": 2.38, "mean_absolute_difference_as_percent_of_the_mean_size": 58.6, "mean_absolute_difference_in_changes_between_members_as_percent_of_their_mean_size": 125.0}}}]}